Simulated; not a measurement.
{"formula": "Mn7SnN2", "space_group": "P4/mmm", "property": "relaxed structure and formation energy", "method": {"name": "r²SCAN", "program": "dft", "known_error": "On magnetic metals in our tests, it missed measured formation enthalpies by 0.08 eV per atom and volumes by 2% on average. Its competing phases and elements may have used any of our builds. Put on one zero, their energies agreed within 0.13 meV per atom in nine of ten, but about one magnetic run in fifty ended in another state."}, "notes": ["A learned potential took the relaxation's first steps, and DFT finished it. No distortion of lower symmetry was looked for, except any that an order of spins or orbitals brings, so the crystal may be unstable against one.", "The values with spin–orbit coupling rest on a further run, with no atom moved and the spins started along c. All the others leave it out.", "The hull is built from a list of measured and predicted phases of these elements, in the same method. Most of those were relaxed by a learned potential and then loosely by DFT, which in a few left the potential's cell as it was.", "In our tests the cohesive energies of 22 transition metals missed by 0.4 eV per atom on average, and a compound carries its elements' errors in proportion.", "The states at the Fermi level are averaged over about 0.1 eV.", "A label such as Mn1 counts that element's sites, in the structure's order.", "Our list of phases has no other structure of this formula, so none was compared.", "The relaxed crystal is itself among the listed phases, one from the Materials Project.", "r²SCAN can give a metal moments that are too large, or that the real one lacks, and can choose the wrong order.", "r²SCAN's large moments on Mn made several metals' volumes over 5% too large in our tests."], "structure": {"cell": {"a": 4.038, "c": 8.062}, "sites": [["Mn", "1a", 0, 0, 0], ["Mn", "1b", 0, 0, 0.5], ["Mn", "1c", 0.5, 0.5, 0], ["Mn", "4i", 0, 0.5, 0.2353], ["Sn", "1d", 0.5, 0.5, 0.5], ["N", "2g", 0, 0, 0.2442]], "relaxed_in": "r²SCAN", "before_relaxation": {"source": "a calculated one from the Alexandria database", "space_group": "P4/mmm", "cell": {"a": 3.801, "c": 7.855}, "sites": [["Mn", "1a", 0, 0, 0], ["Mn", "1b", 0, 0, 0.5], ["Mn", "1c", 0.5, 0.5, 0], ["Mn", "4i", 0, 0.5, 0.2272], ["Sn", "1d", 0.5, 0.5, 0.5], ["N", "2g", 0, 0, 0.2467]]}}, "values": {"formation_energy_eV_per_atom": -0.322, "energy_above_hull_meV_per_atom": 0, "cohesive_energy_eV_per_atom": 3.87, "band_gap_eV": 0.0, "states_at_fermi_level_per_eV_per_atom": 0.47, "unenhanced_sommerfeld_coefficient_mJ_per_K2_per_mol_of_atoms": 1.11, "density_g_per_cm3": 6.71, "volume_Å3_per_atom": 13.14, "magnetic_order": "ferrimagnetic", "kind_of_order_is_decided_in_this_method": true, "net_moment_μB_per_formula_unit": 2.59, "formation_energy_with_spin_orbit_eV_per_atom": -0.322, "band_gap_with_spin_orbit_eV": 0.0, "states_at_fermi_level_with_spin_orbit_per_eV_per_atom": 0.5, "dimensions_of_bonding": 3, "is_polar": false, "nearest_neighbours_Å": {"Mn–N": 1.97, "Mn–Mn": 2.77, "Mn–Sn": 2.86}, "neighbours": {"Mn1": "2 N at 1.97 Å (180° apart) and 12 Mn (8 at 2.77 and 4 at 2.86 Å)", "Mn2": "2 N at 2.06 Å (180° apart), 4 Sn at 2.86 Å and 8 Mn at 2.94 Å", "Mn3": "12 Mn (8 at 2.77 and 4 at 2.86 Å) [cuboctahedron]", "Mn4": "2 N at 2.02 Å (176° apart), 10 Mn (4 at 2.77, 4 at 2.86 and 2 at 2.94 Å) and 2 Sn at 2.94 Å", "Sn": "12 Mn (4 at 2.86 and 8 at 2.94 Å) [cuboctahedron]", "N": "6 Mn (1 at 1.97, 4 at 2.02 and 1 at 2.06 Å) [NMn₆ octahedron]"}, "lowest_mixture_of_other_formulas": [{"formula": "Mn4N", "space_group": "Pm-3m", "share_of_atoms": 0.5, "formation_energy_eV_per_atom": -0.31, "structure_is_from": "the Materials Project"}, {"formula": "Mn3SnN", "space_group": "Pm-3m", "share_of_atoms": 0.5, "formation_energy_eV_per_atom": -0.331, "structure_is_from": "the Materials Project"}], "energy_above_that_mixture_meV_per_atom": -2}, "notes_on_the_results": {"notes": ["The formation energy is relative to antiferromagnetic δ-Mn (lower in r²SCAN than its usual form), grey Sn and N₂ molecules."]}, "run_times": {"relaxation_and_ground_state": ["The learned potential PET-OMat, first guess at the structure, which DFT may not use (10 atoms): 13 s on 4 vCPUs (Intel Xeon).", "r²SCAN single point, 32 runs (10 atoms, spin-polarised): from 11 s (72 k-points) to 40 s (384 k-points, light settings) on 4 vCPUs (AMD EPYC), summing to 13 min.", "r²SCAN single point, 6 runs (20 atoms, spin-polarised, light settings): from 14 s (192 k-points) to 22 s (200 k-points) on 16 vCPUs (AMD EPYC), summing to 1.8 min.", "r²SCAN relaxation, 5 runs (spin-polarised): from 11 s (10 atoms, 294 k-points, 4 steps) to 40 s (20 atoms, 150 k-points, 7 steps) on 16 vCPUs (AMD EPYC), summing to 1.8 min.", "r²SCAN single point with band energies (10 atoms, 648 k-points, bands at 160 k-points, spin-polarised): 16 s on 16 vCPUs (AMD EPYC).", "r²SCAN single point with density of states (10 atoms, 144 k-points, 1,152-point k-mesh for the density of states, spin-polarised): 9 s on 16 vCPUs (AMD EPYC).", "r²SCAN+SOC single point with density of states (10 atoms, 144 k-points, 1,152-point k-mesh for the density of states): 24 s on 16 vCPUs (AMD EPYC).", "Together these used 2.0 vCPU-hours."]}}